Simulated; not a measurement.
{"formula": "Mn2ScSe3", "space_group": "C2/m", "property": "relaxed structure and formation energy", "method": {"name": "r²SCAN", "program": "dft", "known_error": "On magnetic metals in our tests, it missed measured formation enthalpies by 0.08 eV per atom and volumes by 2% on average. Its competing phases and elements may have used any of our builds. Put on one zero, their energies agreed within 0.13 meV per atom in nine of ten, but about one magnetic run in fifty ended in another state."}, "notes": ["A learned potential took the relaxation's first steps, and DFT finished it. No distortion of lower symmetry was looked for, except any that an order of spins or orbitals brings, so the crystal may be unstable against one.", "The hull is built from a list of measured and predicted phases of these elements, in the same method. Most of those were relaxed by a learned potential and then loosely by DFT, which in a few left the potential's cell as it was.", "In our tests the cohesive energies of 22 transition metals missed by 0.4 eV per atom on average, and a compound carries its elements' errors in proportion.", "The states at the Fermi level are averaged over about 0.1 eV.", "A label such as Mn1 counts that element's sites, in the structure's order.", "Our list of phases has no other structure of this formula, so none was compared.", "Without a U, r²SCAN can turn an insulating sulfide or selenide with moments into a metal, as r²SCAN did GaV₄S₈ in our tests, though most such metals had no gap in HSE06 either.", "r²SCAN can give a metal moments that are too large, or that the real one lacks, and can choose the wrong order.", "r²SCAN's large moments on Mn made several metals' volumes over 5% too large in our tests."], "caution": "Some of these results are doubtful; see the notes after them.", "structure": {"cell": {"a": 14.156, "b": 3.851, "c": 9.175, "beta": 104.7}, "sites": [["Mn", "4i", 0.1657, 0, 0.8326], ["Mn", "4i", 0.331, 0, 0.6629], ["Sc", "2a", 0, 0, 0], ["Sc", "2d", 0, 0.5, 0.5], ["Se", "4i", 0.0301, 0, 0.3054], ["Se", "4i", 0.3052, 0, 0.36], ["Se", "4i", 0.3596, 0, 0.9736]], "relaxed_in": "r²SCAN", "before_relaxation": {"source": "a calculated one from the Alexandria database", "space_group": "C2/m", "cell": {"a": 14.147, "b": 3.868, "c": 9.179, "beta": 104.82}, "sites": [["Mn", "4i", 0.1658, 0, 0.8233], ["Mn", "4i", 0.3307, 0, 0.6736], ["Sc", "2a", 0, 0, 0], ["Sc", "2d", 0, 0.5, 0.5], ["Se", "4i", 0.0307, 0, 0.3062], ["Se", "4i", 0.3056, 0, 0.3645], ["Se", "4i", 0.3598, 0, 0.978]]}}, "values": {"formation_energy_eV_per_atom": -1.215, "energy_above_hull_meV_per_atom": 78, "cohesive_energy_eV_per_atom": 4.23, "band_gap_eV": 0.0, "states_at_fermi_level_per_eV_per_atom": 0.18, "unenhanced_sommerfeld_coefficient_mJ_per_K2_per_mol_of_atoms": 0.43, "density_g_per_cm3": 5.38, "volume_Å3_per_atom": 20.16, "magnetic_order": "ferrimagnetic", "kind_of_order_is_decided_in_this_method": false, "net_moment_μB_per_formula_unit": 0.0, "dimensions_of_bonding": 3, "is_polar": false, "nearest_neighbours_Å": {"Mn–Se": 2.69, "Sc–Se": 2.73}, "neighbours": {"Mn1 and Mn2": "6 Se at 2.69 to 2.78 Å, 1 Sc at 3.11 to 3.13 Å and 1 Mn at 3.12 Å [MnSe₆ octahedron]", "Sc1 and Sc2": "6 Se at 2.73 Å and 2 Mn at 3.11 to 3.13 Å [ScSe₆ octahedron]", "Se1": "3 Mn (2 at 2.71 and 1 at 2.74 Å) and 3 Sc at 2.73 Å", "Se2": "5 Mn (2 at 2.69 and 3 at 2.71 Å) and 1 Sc at 2.73 Å", "Se3": "4 Mn (2 at 2.71, 1 at 2.72 and 1 at 2.78 Å) and 2 Sc at 2.73 Å"}, "shortest_distances_of_other_pairs_Å": {"Sc–Sc": 3.85}, "lowest_mixture_of_other_formulas": [{"formula": "MnSc2Se4", "space_group": "Fd-3m", "share_of_atoms": 0.583, "formation_energy_eV_per_atom": -1.679, "structure_is_from": "the Materials Project"}, {"formula": "MnSe", "space_group": "F-43m", "share_of_atoms": 0.333, "formation_energy_eV_per_atom": -0.94, "structure_is_from": "the Materials Project"}, {"formula": "Mn", "share_of_atoms": 0.083}], "energy_above_that_mixture_meV_per_atom": 78}, "notes_on_the_results": {"notes": ["Another order lies about as low in the rougher runs, and the net moment is small, so the kind of order isn't decided.", "Through its 6 Se, each Mn shares faces with 1 Mn and 1 Sc, edges with 4 Mn and 2 Sc, and corners with 8 Mn (Mn–Se–Mn 132 to 133°) and 4 Sc. Through its 6 Se, each Sc shares faces with 2 Mn, edges with 4 Mn and 2 Sc, and corners with 8 Mn and 4 Sc (Sc–Se–Sc 131°).", "The formation energy is relative to antiferromagnetic δ-Mn (lower in r²SCAN than its usual form), hcp Sc (ferromagnetic in r²SCAN, unlike the real metal; the moments lower that metal by about 40 meV per Sc atom) and trigonal Se.", "The MnSe in the mixture lies 40 meV per atom below its usual form, which is in space group Fm-3m (COD 1541251).", "Its opposed Mn moments are equal, as in an antiferromagnet, and it counts as ferrimagnetic only because no symmetry relates their sites.", "It has no gap, as the valence and conduction bands overlap, by at least 0.21 eV."]}, "run_times": {"relaxation_and_ground_state": ["The learned potential PET-OMat, first guess at the structure, which DFT may not use (12 atoms): 7 s on 4 vCPUs (Intel Xeon).", "r²SCAN single point (12 atoms, 48 k-points, spin-polarised): 18 s on 4 vCPUs (Intel Xeon).", "r²SCAN single point, 33 runs (spin-polarised): from 9 s (12 atoms, 240 k-points, light settings) to 54 s (24 atoms, 120 k-points, light settings) on 16 vCPUs, summing to 15 min.", "r²SCAN relaxation, 3 runs (spin-polarised, 5 steps): from 20 s (12 atoms, 180 k-points) to 50 s (24 atoms, 84 k-points) on 16 vCPUs, summing to 1.7 min.", "r²SCAN single point with band energies, 3 runs (12 atoms, 432 k-points, spin-polarised): from 28 s (bands at 282 k-points) to 64 s (bands at 39 k-points) on 16 vCPUs, summing to 2.1 min.", "Together these used 5.1 vCPU-hours."]}}